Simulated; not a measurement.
{"material": "amorphous Sn₄₃In₃₃Ga₂₄ oxide", "nominal_atomic_percent": {"Ga": 8.84, "In": 12.15, "O": 63.17, "Sn": 15.84}, "how_its_cells_were_made": "The learned potential PET-MAD-S 1.6 cooled 6 melts of about 101 atoms (starting temperature 3400 to 4000 K) at 75 to 88 K/ps, with its pressure corrected to DFT's, to 45% of their starting temperature, and then to 300 K in a few ps. VASP, in r²SCAN+rVV10 without spin, then relaxed each glass's atoms and volume at 0 K. Springs kept the hot anions from pairing. So fast a quench leaves more disorder than a real glass has, and the composition may really crystallise or unmix.", "cell": "Number 5 of 6. One cell's values scatter about the glass's.", "atoms_in_the_cell": {"Ga": 10, "In": 12, "O": 65, "Sn": 16}, "structure": {"method": "A learned potential's quench, last relaxed in r²SCAN+rVV10 by our DFT code.", "cubic_cell_side_angstrom": 11.051, "positions_angstrom": {"Ga": [[0.91, 0.54, 9.09], [4.32, 4.15, 8.46], [0.78, 3.52, 7.53], [6.68, 2.54, 3.38], [6.95, 6.24, 9.03], [7.06, 0.3, 9.89], [3.81, 4.71, 1.65], [6.59, 3.53, 10.72], [5.71, 7.33, 0.53], [3.02, 9.81, 9.94]], "In": [[2.13, 9.54, 4.35], [0.66, 10.85, 1.4], [9.86, 4.87, 10.21], [8.59, 7.57, 6.11], [3.29, 7.09, 7.24], [3.44, 1.37, 7.08], [9.24, 7.66, 0.49], [0.9, 6.33, 5.06], [8.77, 10.92, 1.22], [1.45, 3.27, 10.66], [2.74, 1.91, 3.08], [5.66, 8.11, 4.46]], "O": [[0.06, 6.54, 0.09], [6.12, 6.06, 4.19], [0.48, 2.3, 9.03], [10.57, 7.78, 5.49], [2.76, 5.74, 5.55], [4.21, 10.92, 10.96], [1.28, 7.63, 8.35], [10.26, 1.32, 1.08], [9.44, 8.6, 7.73], [3.21, 3.98, 3.23], [3.76, 8.39, 3.76], [5.12, 3.62, 0.91], [5.0, 7.88, 6.42], [10.78, 3.94, 0.99], [6.92, 10.36, 0.53], [2.33, 1.98, 0.99], [7.91, 8.06, 4.1], [7.68, 1.13, 8.07], [5.67, 3.44, 4.71], [6.07, 1.78, 10.36], [2.62, 0.24, 8.5], [3.26, 2.01, 5.08], [1.37, 10.57, 10.54], [2.01, 8.24, 5.98], [10.92, 4.91, 6.63], [1.01, 0.82, 3.32], [0.67, 4.77, 9.27], [3.31, 5.77, 8.88], [5.13, 0.15, 6.6], [7.02, 1.19, 4.69], [8.91, 0.02, 10.0], [8.38, 3.61, 11.03], [2.19, 9.75, 2.27], [2.17, 5.05, 0.71], [5.83, 7.38, 9.81], [4.43, 6.39, 1.59], [6.16, 9.96, 3.44], [3.42, 3.05, 9.78], [7.53, 1.66, 1.97], [9.63, 6.36, 2.16], [4.88, 4.98, 6.72], [7.3, 7.13, 1.4], [9.39, 10.77, 3.38], [7.92, 3.4, 6.29], [4.67, 1.28, 2.23], [7.36, 6.29, 7.24], [8.62, 5.54, 4.97], [7.76, 4.12, 2.76], [9.14, 11.02, 5.98], [9.64, 2.47, 3.82], [3.86, 8.94, 8.55], [2.62, 3.43, 7.19], [10.98, 2.36, 6.09], [0.17, 4.77, 3.84], [6.93, 9.81, 8.81], [7.12, 9.32, 6.13], [4.78, 8.76, 1.24], [6.09, 4.58, 9.31], [0.82, 10.48, 5.59], [10.92, 10.59, 8.03], [10.12, 9.36, 1.09], [2.57, 8.05, 10.94], [1.54, 6.97, 2.86], [5.1, 2.57, 7.59], [8.59, 6.43, 9.91]], "Sn": [[0.36, 8.88, 7.02], [5.5, 9.45, 7.52], [10.6, 0.81, 4.76], [7.89, 6.19, 3.11], [3.66, 4.0, 5.31], [1.73, 6.5, 9.94], [4.2, 1.86, 0.14], [9.84, 3.89, 5.25], [6.69, 4.96, 5.83], [5.37, 10.54, 1.7], [7.83, 10.33, 4.53], [6.6, 1.77, 6.57], [8.87, 10.52, 8.02], [9.19, 2.87, 1.81], [0.43, 5.58, 1.97], [3.05, 7.93, 1.89]]}}, "density": {"method": "The volume that VASP's r²SCAN+rVV10 gave after the learned potential's quench.", "known_error": "It was 4% from the measured density (root mean square) in 45 oxide glasses and dense films.", "g_per_cm3": 6.17}, "thermal_conductivity": {"method": "Calculated by the harmonic theory of Allen and Feldman, in r²SCAN+rVV10 without spin, by our plane-wave PAW DFT code. That relaxed the cell's atoms again at its volume, to 0.003 eV/Å, and found its force constants by perturbation theory, at 500 eV and Γ. They were interpolated to 4×4×4 wavevectors, with the long-ranged forces of the Born charges. A mode's diffusivity sums its couplings to the others by the heat flux, and we gave that sum's delta function a Gaussian's standard deviation of 1 meV, which is four spacings of the lower half of the modes. The modes have Bose–Einstein statistics, and the structure is frozen at every temperature. Anharmonicity, the long free paths of sound waves, any electrons' heat and a film's interfaces are left out.", "known_error": "It usually reads low, and it failed its check on films. For about 55 bulk oxide glasses at room temperature, it gave a median 0.8 of the measured value, and 0.65 to 1.1 for eight in ten. About a quarter of those were measured as diffusivities, which we multiplied by our own heat capacities. For 19 oxide and nitride films the median was 0.8 too, but that range was 0.5 to 1.6, and it predicted the changes between one laboratory's films no better than assuming none. In–Zn and In–Ga–Zn oxides read 0.45 to 0.75, and no oxide of Hf or Zr could be checked. Other temperatures are nearly unchecked, and the cold values can be much lower still, as Si₃N₄'s was at 100 K.", "at_300_k_w_per_m_k": 0.764, "along_x_y_and_z_at_300_k_w_per_m_k": [0.737, 0.756, 0.799], "by_temperature_w_per_m_k": {"100 K": 0.426, "150 K": 0.562, "200 K": 0.654, "250 K": 0.719, "300 K": 0.764, "400 K": 0.819, "500 K": 0.85, "600 K": 0.868}}, "dielectric_response": {"method": "Perturbation theory in r²SCAN+rVV10 by our DFT code, on a shifted 2×2×2 mesh, with the ions' part from the harmonic modes at Γ. One soft mode can dominate that part in a cell.", "known_error": "These weren't themselves checked against measurements. In 356 oxide cells both constants were a median 2% above those of a method in VASP, whose static constant erred by about 25% against measured oxides. That one was 1.6 to 1.8 times too high for five of nine films with much La or Zr, and only 0.4 to 0.6 of the four highest measured constants, those of Nb₂O₅, SrTa₂O₆, LaLuO₃ and a bismuth borate.", "electronic_dielectric_constant": 4.07, "static_dielectric_constant": 13.4, "mean_born_charges_e": {"Ga": 3.07, "In": 3.23, "O": -2.05, "Sn": 4.0}}, "run_times": ["r²SCAN+rVV10 relaxation, perturbation theory with a field and Allen–Feldman sums in our DFT code (103 atoms): 629 s on 16 vCPUs (AMD EPYC)."]}